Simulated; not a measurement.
{"formula": "KAgHgSe2", "space_group": "C2/m", "property": "spin–orbit splittings at the band edges", "method": {"name": "r²SCAN with spin–orbit coupling", "program": "dft", "known_error": "In our tests on 11 semiconductors with no atom heavier than tellurium, r²SCAN's split-off energies were typically 5% under the measured ones (in Carrier and Wei, arXiv:cond-mat/0403409), while its gaps are usually too narrow, and its spin splittings have had only one test against measurement (Sakano et al., arXiv:1205.3005)."}, "notes": ["The bands, and so the gap, were made self-consistent with spin–orbit coupling, with no atom moved.", "The crystal has an inversion, which with time reversal keeps every level twofold, so no band's spins are split.", "The remaining notes are on the crystal's structure and ground state.", "r²SCAN+rVV10 puts Cu's and Ag's filled d levels too high, so such a compound's gap is typically 0.6 to 1.1 eV too narrow, and can close."], "caution": "The crystal's structure or ground state is in some doubt; see the notes after the results.", "structure": {"cell": {"a": 15.399, "b": 4.31, "c": 8.432, "beta": 99.15}, "sites": [["K", "4i", 0.2371, 0, 0.2316], ["Ag", "4i", 0.0971, 0, 0.5639], ["Hg", "4i", 0.4814, 0, 0.2169], ["Se", "4i", 0.1126, 0, 0.8826], ["Se", "4i", 0.3717, 0, 0.5945]], "relaxed_in": "r²SCAN+rVV10", "starting_structure": "a calculated one from the Alexandria database"}, "values": {"r²SCAN_gap_without_the_coupling_eV": 0.46, "r²SCAN_gap_with_the_coupling_eV": 0.45, "valence_top_at": "Γ", "conduction_bottom_at": "Γ", "valence_spin_splitting_meV": 0, "valence_spin_splitting_coefficient_α_eV_Å": 0, "conduction_spin_splitting_meV": 0, "conduction_spin_splitting_coefficient_α_eV_Å": 0}, "ground_state": {"method": "r²SCAN+rVV10", "program": "dft", "energy_above_hull_meV_per_atom": 37, "magnetic_order": "none"}, "notes_on_the_results": {"notes": ["Without the coupling, neither edge is a threefold level that lies clear of the other bands, so no split-off energy is given.", "The remaining notes are on the crystal's structure and ground state.", "The crystal's relaxation moved far from the starting structure."]}, "run_times": {"this_property": ["r²SCAN single point, 2 runs (10 atoms): 12 s (36 k-points) and 33 s (144 k-points) on 4 vCPUs (Intel Xeon).", "r²SCAN single point with band energies (10 atoms, 80 k-points, bands at 138 k-points): 25 s on 16 vCPUs (Intel Xeon).", "r²SCAN single point with band energies (10 atoms, 80 k-points, bands at 23 k-points): 29 s on 4 vCPUs (Intel Xeon).", "r²SCAN+SOC single point with band energies (10 atoms, 60 k-points, with a search for the band edges over many further k-points): 37 s on 16 vCPUs (Intel Xeon).", "Together these used 21 vCPU-minutes."]}}